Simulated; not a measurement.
{"formula": "BaCuSF", "space_group": "P4/nmm", "property": "relaxed structure and ground state", "method": {"name": "vdW-DF3-opt2", "program": "VASP 6.6.1", "in_general": "The crystal is relaxed with density functional theory in VASP, a plane-wave PAW code, using vdW-DF3-opt2, a nonlocal van der Waals functional, with spin. DFT starts from a learned potential's guess (PET-MAD or PET-OMat) where that lies near the starting structure, and from the starting structure too where the guess goes far. A few collinear magnetic orders are tried wherever a moment survives, and the relaxation keeps the starting symmetry unless such an order lowers it. All this is at 0 K, for perfectly ordered crystals, without zero-point energy, spin–orbit coupling or a Hubbard U. VASP gives the energies, forces and stresses, and our own optimiser moves the atoms and the cell, with the stress corrected for the finite cutoff."}, "values": {"volume_Å3_per_atom": 18.7, "density_g_per_cm3": 5.59, "formation_energy_eV_per_atom": -2.188, "band_gap_eV": 1.62, "least_direct_gap_eV": 1.62, "magnetic_order": "none"}, "structure": {"origin_choice": 2, "cell": {"a": 4.082, "c": 8.979}, "sites": [["Ba", "2c", 0.25, 0.25, 0.3201], ["Cu", "2a", 0.75, 0.25, 0], ["S", "2c", 0.25, 0.25, 0.8533], ["F", "2b", 0.75, 0.25, 0.5]], "relaxed_in": "vdW-DF3-opt2", "starting_structure": "a calculated one from the Materials Project", "before_relaxation": {"space_group": "P4/nmm", "origin_choice": 2, "cell": {"a": 4.13, "c": 9.106}, "sites": [["Ba", "2c", 0.25, 0.25, 0.3199], ["Cu", "2a", 0.75, 0.25, 0], ["S", "2c", 0.25, 0.25, 0.8565], ["F", "2b", 0.75, 0.25, 0.5]]}}, "notes_on_the_results": {"notes": ["Relaxed BaCuSF: space group P4/nmm, 8 atoms in the primitive cell, 18.70 Å³ per atom, 5.59 g/cm³", "Neighbours: Ba has 4 F at 2.60 Å and 4 S at 3.28 Å [BaF₄S₄ square antiprism]. Cu has 4 S at 2.43 Å and 4 Cu at 2.89 Å [CuS₄ tetrahedron, angles 107 to 114°]. S has 4 Cu at 2.43 Å and 4 Ba at 3.28 Å. F has 4 Ba at 2.60 Å. The shortest Ba–Cu distance is 3.53 Å.", "Formation energy: −2.188 eV per atom, from bcc Ba (space group Im-3m), fcc Cu (space group Fm-3m), orthorhombic S₈ (space group Fddd) and F₂ molecules.", "Magnetism: no moments survive from a start with parallel spins.", "Band gap (vdW-DF3-opt2): 1.62 eV, direct, at Γ."]}, "run_times": {"this_calculation": ["VASP, vdW-DF3-opt2 single point, 2 runs (8 atoms): 33 s (32 k-points, spin-polarised, light settings) and 42 s (128 k-points) on 16 vCPUs (AMD EPYC).", "The learned potential PET-OMat, finite-difference Hessian to precondition DFT's relaxation (8 atoms): 7 s on 4 vCPUs (AMD EPYC).", "VASP, vdW-DF3-opt2 relaxation (8 atoms, 32 k-points, 3 steps): 69 s on 16 vCPUs (AMD EPYC).", "VASP, vdW-DF3-opt2 single point with band energies (8 atoms, 64 k-points, bands at 66 k-points): 66 s on 16 vCPUs (AMD EPYC).", "Together these used 56 vCPU-minutes."]}}